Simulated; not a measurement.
{"material": "amorphous SiO₂/largely crystalline HfO₂ with an oxide layer of 75% Ca and 25% Ti", "family": "dipole layers between amorphous silica and largely crystalline hafnia", "design": {"dopant": "Ti", "codopant": "Ca", "share": 75}, "added_cations_1e14_per_cm2": {"Ca": 5.44, "Ti": 1.81}, "method": "Learned potentials made this structure. NEP89 quenched the two films, and PET-MAD relaxed them, and then, with every mass set to 25 u, melted the middle of the stack at 5000 K, held it at 3200 K for 4.5 ps, cooled it to 1400 K in 9 ps and then to 100 K, and relaxed it. r²SCAN at 500 eV (PAW, Γ point, dipole correction) then relaxed it for up to 12 steps, towards 0.12 eV/Å. Atoms tagged 0 stayed where the potentials put them, and those tagged 2 moved as one body. The undoped stacks' and crystalline oxides' values were calculated beforehand in the DFT code, with the same PAW files. A threshold shift is the vacuum step of a blank, which is the same stack with a layer of HfO₂, less this stack's.", "check_against_measurements": "This method missed its check: for six elements, differences between mean shifts were 0.32 V off, where 0.25 was allowed and predicting no change gives 0.44. That supports a large change's direction, and not its size. The other quantities are unchecked. No measured shift was compared for Ca. Measured with Ti alone, in other stacks: about +0.25 V for 1 nm of its oxide (Maeng et al., Applied Physics Letters 96, 082905, 2010).", "limits": "There is no silicon channel, gate metal or fixed charge, and the layer was put at the interface by hand. The potentials have no explicit long-range electrostatics. PET-MAD's energies favour large dipoles more than r²SCAN's do, so it probably exaggerates differences between layers. The slab's free faces can set its gap. The melt's height is fixed by an assumed volume for each oxide, which the added thickness mostly repeats.", "note": "This is one small glass. Its step scatters from glass to glass by 0.6 to 1.2 V, depending on the layer, so only the mean of many is a prediction. A state's shares are as the DFT code divides it among the atoms, and another division would give other shares.", "zero_of_the_shifts": "The blank only adds HfO₂ to HfO₂, which should shift nothing, yet its vacuum step lies 0.26 ± 0.05 V from that of the stack with no layer, for an unknown cause. So the zero of these shifts is unsure by about that much, and those from the blank were mostly more negative than the measured ones.", "threshold_shift_of_all_cells_V": {"mean": -0.563, "standard_error": 0.072, "cells": 128, "mean_from_the_stack_with_no_layer": -0.298}, "r2SCAN": {"vacuum_step_hafnia_less_silica_eV": -0.791, "slab_gap_eV": 3.051, "highest_filled_state_shares": {"O": 0.94, "Si": 0.0, "Hf": 0.04, "Ca": 0.01, "Ti": 0.01}, "lowest_empty_state_shares": {"O": 0.2, "Si": 0.0, "Hf": 0.04, "Ca": 0.01, "Ti": 0.75}, "threshold_shift_V": -0.794, "largest_force_left_eV_per_angstrom": 0.072, "dopants": {"Ca": {"effective_coordination_number": 4.91, "oxygen_bond_angstrom": 2.345, "share_of_its_oxygens_on_Si": 0.45, "share_of_its_oxygens_on_Hf": 0.5}, "Ti": {"effective_coordination_number": 4.88, "oxygen_bond_angstrom": 1.928, "share_of_its_oxygens_on_Si": 0.3, "share_of_its_oxygens_on_Hf": 0.6}}, "Si_O_Si_bridges": 45, "oxygens_on_one_Si": 7, "O_O_bonds": 0}, "structure_from_the_learned_potentials": {"cell_angstrom": [10.5, 10.5, 29.0], "elements": "O O Si O O O O Si O O O Si O O O Si O Si Si O O O O O O O Si O Si Si O O O Si O O Si O Si O Si O O O O Si O O Si O Si O O O O Si O O Si O O Si Si O O Si Si O Si Si O O O Hf O Hf O Hf Hf Hf Hf Hf O O O O O Hf O O O O O O O Hf O Hf O Hf O Hf O O Hf O Hf O Hf O O O Hf O O O O Hf O O O O O Hf O Hf Hf O O O Hf O Hf O O O O Hf O Hf O O O O Ca O Ca Ca O O Ti O O O O O Ca Ti O O Ca Ca", "tags": "011101100111100111110100110110010101000001100110000011000111101100001101111222121222221211121211222122211122121111222122121211211211111122222121111111111111111111", "positions_angstrom": [[8.967, 6.445, 8.454], [10.16, 9.565, 13.988], [3.046, 3.536, 11.687], [4.944, 6.703, 10.074], [9.405, 0.626, 8.34], [8.856, 5.287, 13.314], [9.331, 4.92, 10.632], [9.169, 3.607, 6.585], [5.308, 5.463, 5.626], [7.986, 3.124, 11.946], [1.325, 9.617, 12.254], [7.291, 8.89, 11.383], [3.329, 8.053, 11.884], [7.286, 8.563, 8.218], [1.901, 3.538, 7.867], [1.0, 2.75, 13.569], [7.919, 10.077, 10.446], [2.05, 4.373, 9.212], [9.397, 10.284, 9.734], [2.662, 9.547, 9.895], [4.008, 9.13, 7.707], [3.646, 4.688, 9.347], [6.119, 5.39, 8.059], [0.86, 5.498, 9.127], [3.79, 0.27, 11.822], [8.817, 0.746, 12.794], [3.455, 10.267, 8.702], [6.902, 1.757, 14.049], [2.722, 9.525, 11.511], [6.698, 5.622, 6.507], [3.082, 10.198, 5.545], [10.326, 0.391, 10.894], [2.336, 0.606, 7.878], [10.414, 0.087, 12.576], [7.866, 4.524, 6.16], [2.548, 2.793, 13.057], [9.377, 0.523, 6.713], [7.292, 7.122, 6.151], [1.704, 3.716, 6.264], [3.676, 7.601, 5.411], [1.979, 0.696, 6.283], [2.223, 1.024, 15.823], [5.671, 8.794, 11.31], [3.804, 6.419, 7.591], [4.608, 0.813, 9.225], [4.18, 5.455, 13.572], [6.272, 1.153, 11.569], [8.884, 2.026, 6.261], [8.414, 7.812, 9.128], [9.402, 3.874, 8.17], [4.685, 5.792, 8.782], [0.396, 0.261, 6.136], [1.868, 3.508, 10.574], [3.349, 5.038, 12.214], [2.661, 4.949, 5.701], [9.754, 5.168, 9.075], [0.123, 4.007, 5.903], [0.037, 3.522, 12.562], [7.511, 1.704, 12.565], [5.246, 6.552, 12.803], [7.846, 7.528, 10.623], [7.172, 8.71, 6.584], [9.136, 4.26, 12.115], [4.337, 2.713, 11.18], [8.358, 9.813, 6.215], [4.127, 9.036, 6.09], [3.829, 6.07, 6.008], [2.122, 2.226, 5.708], [4.772, 7.453, 11.48], [4.805, 1.18, 10.868], [5.762, 9.239, 5.918], [9.744, 8.752, 9.276], [8.54, 9.799, 17.287], [9.063, 3.008, 19.061], [1.868, 2.921, 18.176], [3.835, 9.427, 22.054], [0.334, 5.546, 23.534], [2.082, 1.59, 23.158], [3.806, 10.178, 16.535], [7.331, 4.183, 22.064], [5.715, 5.241, 19.4], [2.084, 6.843, 23.162], [9.074, 5.593, 21.583], [7.336, 7.991, 23.589], [9.071, 0.342, 21.571], [0.333, 7.988, 23.585], [3.768, 4.662, 19.896], [0.333, 4.18, 22.06], [7.073, 6.876, 19.816], [2.392, 5.468, 17.178], [7.643, 1.563, 18.913], [5.586, 8.312, 21.773], [0.661, 8.861, 16.782], [2.082, 5.592, 21.579], [1.177, 6.826, 19.164], [2.021, 8.622, 19.043], [7.331, 2.738, 23.587], [7.333, 9.429, 22.054], [9.08, 3.066, 21.771], [8.944, 6.32, 19.588], [9.082, 8.313, 21.77], [0.332, 9.428, 22.056], [7.328, 0.296, 23.529], [10.342, 1.501, 19.304], [5.649, 8.454, 19.266], [0.502, 9.654, 19.947], [9.079, 1.592, 23.157], [5.582, 3.066, 21.773], [2.016, 1.358, 19.601], [5.585, 5.595, 21.581], [5.672, 3.677, 18.136], [5.155, 9.985, 15.106], [2.105, 7.181, 15.99], [5.16, 6.747, 18.289], [3.835, 0.293, 23.527], [2.085, 3.063, 21.768], [0.334, 2.736, 23.58], [8.993, 10.226, 19.172], [5.58, 0.343, 21.569], [3.834, 7.987, 23.585], [8.964, 5.943, 17.628], [2.084, 8.313, 21.77], [8.023, 7.849, 15.429], [5.585, 6.842, 23.167], [3.959, 1.756, 19.697], [9.335, 7.886, 16.901], [5.581, 1.589, 23.157], [2.493, 9.09, 15.056], [7.639, 4.352, 19.885], [0.325, 0.295, 23.527], [5.528, 1.642, 18.516], [0.854, 3.35, 15.082], [1.942, 4.992, 19.08], [9.299, 8.137, 18.957], [0.18, 6.745, 15.465], [10.242, 0.892, 16.153], [7.33, 5.546, 23.545], [9.082, 6.843, 23.166], [3.83, 2.735, 23.587], [3.833, 4.179, 22.061], [2.08, 0.34, 21.574], [0.086, 4.359, 19.865], [3.833, 5.545, 23.536], [3.798, 8.827, 20.005], [6.01, 8.066, 14.482], [9.721, 3.252, 17.216], [4.721, 1.685, 14.228], [9.346, 7.455, 13.582], [7.63, 8.798, 12.934], [3.411, 6.395, 14.653], [0.977, 10.11, 15.319], [4.629, 1.686, 16.707], [3.177, 8.271, 17.362], [7.27, 9.522, 19.973], [2.389, 0.052, 18.263], [4.737, 4.174, 14.358], [9.487, 4.829, 15.6], [0.767, 2.254, 16.653], [0.715, 1.175, 13.534], [5.335, 10.04, 18.037], [8.117, 0.027, 15.097], [4.055, 3.983, 16.568]]}, "structure_after_r2SCAN": {"cell_angstrom": [10.5, 10.5, 29.0], "elements": "O O Si O O O O Si O O O Si O O O Si O Si Si O O O O O O O Si O Si Si O O O Si O O Si O Si O Si O O O O Si O O Si O Si O O O O Si O O Si O O Si Si O O Si Si O Si Si O O O Hf O Hf O Hf Hf Hf Hf Hf O O O O O Hf O O O O O O O Hf O Hf O Hf O Hf O O Hf O Hf O Hf O O O Hf O O O O Hf O O O O O Hf O Hf Hf O O O Hf O Hf O O O O Hf O Hf O O O O Ca O Ca Ca O O Ti O O O O O Ca Ti O O Ca Ca", "tags": "011101100111100111110100110110010101000001100110000011000111101100001101111222121222221211121211222122211122121111222122121211211211111122222121111111111111111111", "positions_angstrom": [[8.967, 6.445, 8.454], [10.044, 9.606, 13.832], [3.018, 3.587, 11.676], [4.935, 6.735, 10.031], [9.405, 0.626, 8.34], [8.752, 5.326, 13.211], [9.321, 4.977, 10.609], [9.169, 3.607, 6.585], [5.308, 5.463, 5.626], [7.901, 3.187, 11.776], [1.261, 9.623, 12.17], [7.208, 9.005, 11.312], [3.323, 8.092, 11.861], [7.286, 8.563, 8.218], [1.901, 3.538, 7.867], [0.928, 2.796, 13.543], [7.891, 10.151, 10.377], [2.051, 4.379, 9.206], [9.384, 10.297, 9.711], [2.649, 9.537, 9.87], [4.008, 9.13, 7.707], [3.65, 4.681, 9.336], [6.119, 5.39, 8.059], [0.86, 5.498, 9.127], [3.719, 0.313, 11.795], [8.793, 0.85, 12.668], [3.455, 10.267, 8.702], [6.919, 1.902, 13.957], [2.68, 9.547, 11.486], [6.698, 5.622, 6.507], [3.082, 10.198, 5.545], [10.321, 0.444, 10.826], [2.336, 0.606, 7.878], [10.37, 0.135, 12.486], [7.866, 4.524, 6.16], [2.485, 2.915, 13.064], [9.377, 0.523, 6.713], [7.292, 7.122, 6.151], [1.704, 3.716, 6.264], [3.676, 7.601, 5.411], [1.979, 0.696, 6.283], [2.063, 1.098, 15.708], [5.607, 8.889, 11.106], [3.804, 6.419, 7.591], [4.608, 0.813, 9.225], [4.196, 5.553, 13.445], [6.223, 1.16, 11.551], [8.884, 2.026, 6.261], [8.414, 7.812, 9.128], [9.402, 3.874, 8.17], [4.685, 5.792, 8.782], [0.396, 0.261, 6.136], [1.853, 3.505, 10.556], [3.336, 5.113, 12.114], [2.661, 4.949, 5.701], [9.754, 5.168, 9.075], [0.123, 4.007, 5.903], [-0.057, 3.516, 12.51], [7.483, 1.787, 12.465], [5.286, 6.625, 12.686], [7.842, 7.61, 10.647], [7.172, 8.71, 6.584], [9.067, 4.282, 12.05], [4.311, 2.734, 11.211], [8.358, 9.813, 6.215], [4.127, 9.036, 6.09], [3.829, 6.07, 6.008], [2.122, 2.226, 5.708], [4.763, 7.535, 11.4], [4.758, 1.2, 10.856], [5.762, 9.239, 5.918], [9.737, 8.758, 9.287], [8.401, 9.864, 16.967], [8.944, 3.139, 18.85], [1.836, 3.141, 17.942], [3.745, 9.581, 21.729], [0.244, 5.7, 23.209], [1.992, 1.744, 22.833], [3.708, 10.306, 16.304], [7.241, 4.337, 21.739], [5.633, 5.395, 19.05], [1.994, 6.997, 22.837], [8.984, 5.747, 21.258], [7.246, 8.145, 23.264], [8.981, 0.496, 21.246], [0.243, 8.143, 23.26], [3.692, 4.86, 19.566], [0.243, 4.334, 21.735], [6.99, 7.02, 19.533], [2.279, 5.651, 16.934], [7.567, 1.684, 18.647], [5.496, 8.467, 21.448], [0.625, 8.998, 16.656], [1.992, 5.746, 21.254], [1.023, 6.991, 18.909], [1.889, 8.792, 18.754], [7.241, 2.892, 23.262], [7.243, 9.583, 21.73], [8.99, 3.221, 21.446], [8.867, 6.498, 19.31], [8.992, 8.467, 21.445], [0.242, 9.582, 21.731], [7.238, 0.45, 23.204], [10.331, 1.641, 18.713], [5.562, 8.59, 18.973], [0.357, 9.813, 19.65], [8.989, 1.746, 22.832], [5.491, 3.22, 21.448], [2.029, 1.598, 19.339], [5.494, 5.749, 21.256], [5.585, 3.805, 17.826], [5.084, 10.087, 14.905], [2.047, 7.322, 15.743], [5.169, 6.908, 17.9], [3.745, 0.447, 23.202], [1.995, 3.217, 21.443], [0.243, 2.89, 23.255], [8.898, 10.342, 18.824], [5.49, 0.497, 21.244], [3.744, 8.142, 23.26], [8.92, 6.074, 17.376], [1.993, 8.467, 21.445], [7.924, 7.793, 15.209], [5.495, 6.996, 22.842], [3.942, 1.967, 19.443], [9.277, 7.979, 16.623], [5.491, 1.743, 22.832], [2.399, 9.219, 14.826], [7.529, 4.49, 19.583], [0.235, 0.449, 23.202], [5.479, 1.779, 18.231], [0.735, 3.403, 15.031], [1.839, 5.176, 18.822], [9.2, 8.29, 18.663], [0.12, 6.912, 15.214], [10.054, 0.978, 15.912], [7.24, 5.7, 23.22], [8.992, 6.997, 22.841], [3.74, 2.889, 23.262], [3.743, 4.334, 21.736], [1.99, 0.494, 21.25], [-0.002, 4.471, 19.58], [3.743, 5.699, 23.211], [3.708, 8.935, 19.698], [5.844, 8.064, 14.5], [9.495, 3.409, 16.993], [4.756, 1.819, 14.067], [9.19, 7.518, 13.332], [7.447, 8.965, 12.879], [3.448, 6.547, 14.49], [0.894, 10.244, 15.15], [4.523, 1.802, 16.45], [3.113, 8.404, 17.119], [7.183, 9.668, 19.656], [2.373, 0.222, 18.085], [4.728, 4.278, 14.237], [9.389, 4.968, 15.399], [0.479, 2.296, 16.633], [0.712, 1.204, 13.433], [5.254, 10.195, 17.781], [7.971, 0.031, 14.828], [3.807, 4.015, 16.377]]}, "run_times": ["melt and quench of 2 cells with the learned potential PET-MAD, 64 runs (162 atoms): 3,599 to 6,695 s each on 4 vCPUs (AMD EPYC, Intel Xeon).", "r²SCAN relaxation, 128 runs (162 atoms): 122 to 796 s each on 16 vCPUs (AMD EPYC, Intel Xeon).", "HSE06 single point, 4 runs (162 atoms): 448 to 781 s each on 16 vCPUs (AMD EPYC, Intel Xeon)."]}